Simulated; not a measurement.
{"formula": "La8Ni2C", "space_group": "C2/m", "property": "relaxed structure and formation energy", "method": {"name": "r²SCAN", "program": "dft", "known_error": "On alloys and other crystals with few anions or none in our tests, it missed measured formation enthalpies by 0.05 eV per atom and volumes by 1.5% on average. Its competing phases and elements may have used any of our builds. Put on one zero, their energies agreed within 0.13 meV per atom in nine of ten, but about one magnetic run in fifty ended in another state."}, "notes": ["A learned potential took the relaxation's first steps, and DFT finished it. No distortion of lower symmetry was looked for, except any that an order of spins or orbitals brings, so the crystal may be unstable against one.", "The hull is built from a list of measured and predicted phases of these elements, in the same method. Most of those were relaxed by a learned potential and then loosely by DFT, which in a few left the potential's cell as it was.", "In our tests the cohesive energies of 22 transition metals missed by 0.4 eV per atom on average, and a compound carries its elements' errors in proportion.", "The states at the Fermi level are averaged over about 0.1 eV.", "A label such as La1 counts that element's sites, in the structure's order.", "Our list of phases has no other structure of this formula, so none was compared."], "caution": "Some of these results are doubtful; see the notes after them.", "values": {"formation_energy_eV_per_atom": -0.139, "energy_above_hull_meV_per_atom": 43, "cohesive_energy_eV_per_atom": 4.54, "band_gap_eV": 0.0, "states_at_fermi_level_per_eV_per_atom": 0.99, "unenhanced_sommerfeld_coefficient_mJ_per_K2_per_mol_of_atoms": 2.34, "density_g_per_cm3": 6.18, "volume_Å3_per_atom": 30.31, "magnetic_order": "ferromagnetic", "kind_of_order_is_decided_in_this_method": true, "net_moment_μB_per_formula_unit": 1.04, "dimensions_of_bonding": 3, "is_polar": false, "nearest_neighbours_Å": {"La–C": 2.61, "La–Ni": 2.76}, "neighbours": {"La1": "2 Ni at 2.76 Å (87° apart) and 11 La at 3.51 to 4.02 Å", "La2": "1 C at 2.66 Å, 2 Ni at 2.96 Å and 8 La at 3.70 to 3.85 Å", "La3": "2 Ni at 2.91 Å (82° apart) and 8 La at 3.51 to 3.83 Å [1 more Ni at 3.80 Å]", "La4": "2 C at 2.61 Å (94° apart), 11 La at 3.57 to 3.90 Å and 1 Ni at 3.63 Å", "Ni": "6 La (2 at 2.76, 2 at 2.91 and 2 at 2.96 Å) [trigonal prism]", "C": "6 La (4 at 2.61 and 2 at 2.66 Å) [CLa₆ octahedron, angles 86 to 94°]"}, "shortest_distances_of_other_pairs_Å": {"Ni–Ni": 3.82}, "lowest_mixture_of_other_formulas": [{"formula": "La3Ni", "space_group": "Pnma", "share_of_atoms": 0.727, "formation_energy_eV_per_atom": -0.167, "structure_is_from": "the Materials Project"}, {"formula": "La2C", "space_group": "R-3m", "share_of_atoms": 0.273, "formation_energy_eV_per_atom": -0.223, "structure_is_by_analogy": true}], "energy_above_that_mixture_meV_per_atom": 43}, "structure": {"cell": {"a": 19.538, "b": 3.816, "c": 8.951, "beta": 92.44}, "sites": [["La", "4i", 0.1023, 0, 0.5361], ["La", "4i", 0.1342, 0, 0.9636], ["La", "4i", 0.2731, 0, 0.6742], ["La", "4i", 0.4831, 0, 0.8024], ["Ni", "4i", 0.3366, 0, 0.2791], ["C", "2a", 0, 0, 0]], "relaxed_in": "r²SCAN", "before_relaxation": {"source": "a calculated one from the Alexandria database", "space_group": "C2/m", "cell": {"a": 19.077, "b": 3.809, "c": 8.955, "beta": 92.95}, "sites": [["La", "4i", 0.1005, 0, 0.5399], ["La", "4i", 0.1377, 0, 0.9691], ["La", "4i", 0.276, 0, 0.6699], ["La", "4i", 0.4825, 0, 0.8032], ["Ni", "4i", 0.3351, 0, 0.2694], ["C", "2a", 0, 0, 0]]}}, "notes_on_the_results": {"notes": ["The formation energy is relative to double hcp La, ferromagnetic fcc Ni and graphite.", "DFT often gives a metal weak moments that the real one lacks, so this one's may not be real."]}, "run_times": {"relaxation_and_ground_state": ["The learned potential PET-OMat, first guess at the structure, which DFT may not use (11 atoms): 12 s on 4 vCPUs (AMD EPYC).", "r²SCAN single point, 2 runs (11 atoms): 18 s (108 k-points, light settings) and 79 s (36 k-points, spin-polarised) on 4 vCPUs (AMD EPYC).", "r²SCAN single point, 12 runs (11 atoms): from 18 s (270 k-points) to 89 s (108 k-points, spin-polarised, light settings) on 16 vCPUs, summing to 8.6 min.", "r²SCAN relaxation, 2 runs (11 atoms, 120 k-points): 23 s (7 steps) and 83 s (spin-polarised, 6 steps) on 16 vCPUs (AMD EPYC).", "r²SCAN single point with band energies (11 atoms, 270 k-points, bands at 180 k-points, spin-polarised): 89 s on 16 vCPUs (AMD EPYC).", "Together these used 3.3 vCPU-hours."]}}